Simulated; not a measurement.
{"film": "amorphous In–Ga oxide (In:Ga = 1:5)", "defect": "one added H", "method": "Plane-wave PAW DFT in VASP 6.6.1, with the potentials In_d, Ga_d_GW, Zn, O and H, at 450 eV, in a periodic amorphous cell of about 72 metal atoms, made self-consistent at the one k-point (¼, ¼, ¼). Each run begins with a rough one in PBEsol, which in a charged cell gives a BRMIX warning, as it starts from neutral atoms. Every run is a single point at a structure that r²SCAN relaxed in our DFT code, in a cell that a learned potential had quenched. A defect's structure is a minimum from a search about one site. It needn't be the lowest there, nor its charge the stable one. The cell has one defect for about 100 O, and a uniform background cancels any charge. Its O are matched to the perfect film's by the least movement, which also names any vacant site, and a distance from the defect is from the nearest of that site and its H. r²SCAN and LAK are meta-GGAs, and HSE06 is a screened hybrid. A quadrupole coupling, as NMR sees it, is C_Q = eQV_zz/h, where V_zz is the largest principal value in size of the electric field gradient at the nucleus, with the atoms at rest and no spin. η is that tensor's asymmetry, from 0 to 1, and near 1 the sign of C_Q means little. Q is 2.85783 for ²H, −25.58 for ¹⁷O, 772 for ¹¹⁵In, 107 for ⁷¹Ga and 122 for ⁶⁷Zn, in mb (Pyykkö, Mol. Phys. 116, 1328, 2018), the last good to 8%. The cores are frozen, so their polarisation is left out. The atoms described are any H, any hydroxyl's O, the nearest metal to any H on metal and, where electrons are trapped, the nearby metal or pair of metals whose spheres gain most s electrons in r²SCAN. Beside an H, those must also match the metals that hold the electrons in our DFT code. If that leaves no O or no metal, the most changed one is added, which is that within 4 Å whose 1s level the defect moves most, up or down. In, Ga and Zn count as bonded to O within 2.65, 2.35 and 2.5 Å, and to H within 2.45, 2.2 and 2.25, and H to O within 1.3.", "film's_making": "The film is modelled by 8 cubic, periodic and stoichiometric cells of 180 atoms, with no surface and no hydrogen of their own. A learned potential cooled each from a melt, at 10 K/ps from 1,900 to 700 K, at no pressure. r²SCAN relaxed the cells to zero pressure, though a cube keeps a shear stress of about 1 GPa, and aged them: it put a vacancy (neutral, and +2) or a proton at each O, or a hydride beside each metal atom, relaxed, undid that and relaxed again, and kept any form that was over 0.04 eV lower with no O–O or metal–metal bond. A wider search can still find lower ones. A sputtered or ALD film isn't made so, and its structure may differ.", "known_errors": "Against PySCF's r²SCAN with all electrons in 11 small molecules, the gradients at In, Ga and Zn were on average 10 to 12% too small with the usual potentials, and 2 to 4% with semicore ones, which free the next s and p shells. With either they were about 4% too small at O, and 3% too large at H. In four cells of amorphous InGaZnO₄, semicore potentials raised In's by 10%, Ga's by 9% and Zn's by 4%. No value here is corrected for that. In five defects' cells with the usual potentials, a cutoff of 600 eV or four k-points moved an element's in r²SCAN by under 1% on average. No larger cell was tried, and no second code has repeated a film.", "lab_check": "Against seven measured couplings of Zn, Ga and O in crystalline oxides and hydroxides, r²SCAN's median miss was 20%, which misses our bar of 15%, LAK's 20% and HSE06's 18%. r²SCAN's were 20 to 26% too small at three Ga, 43% at the one Zn, and up to 17% too large at three O. With semicore potentials, which we tried afterwards, its median miss was 18%. We found none at In or H, or in a film.", "series": "Quadrupole couplings: added H atoms in amorphous In–Ga oxide (In:Ga = 1:5)", "cell": {"name": "cell 8, site 93", "atoms_with_no_defect": "In12 Ga60 O108", "side_Å": 12.98, "film's_density_g/cm³": 5.5}, "charge": "−1", "hydrogen_is": "a hydroxyl", "atoms_within_4_Å_of_the_defect_or_described_below,_by_their_numbers_in_this_cell,_xyz_in_Å": "H 180: 0.00 0.00 0.00; O 144: 0.50 0.18 0.83; O 82: -1.24 -0.20 -1.27; Ga 47: 1.76 -1.16 1.08; O 76: 0.75 1.87 -1.41; In 2: -1.25 1.08 2.05; Ga 32: -0.46 -1.53 -2.22; Ga 51: -2.85 -0.30 -0.20; Ga 21: 1.12 2.66 0.16; O 169: -2.29 -1.67 0.98; In 0: -1.28 1.92 -1.93; O 128: -2.63 1.66 -0.23; O 136: 1.29 -1.16 -2.59; O 107: 0.83 -2.78 1.28; O 93: -0.12 2.86 1.45; O 75: 3.17 -0.78 -0.06; O 125: -0.35 -3.19 -1.37; O 114: 2.88 2.19 0.52; In 1: 1.57 0.91 -3.18; Ga 24: 3.68 0.91 -0.60; O 143: 2.50 -1.01 2.79; O 85: 0.22 0.95 3.86", "about_this_form": ["Its H is bonded as at charge +1, and metals nearby trap the two further electrons. Except in Ga-rich films with no In, such forms nearly always lie over their site's form at +1 in HSE06, even with the Fermi level at the conduction edge."], "nuclei": [{"nucleus": "²H of atom 180", "is": "a hydroxyl's H", "neighbours_(and_how_many_O_each_metal_has)": "nearest O at 0.989 and 1.79 Å; its O has Ga at 1.86 Å (4 O), In at 2.32 Å (4 O)", "C_Q_MHz": {"r²SCAN": 0.22, "LAK": 0.219, "HSE06": 0.221}, "η": {"r²SCAN": 0.12, "LAK": 0.13, "HSE06": 0.13}}, {"nucleus": "¹⁷O of atom 144", "is": "a hydroxyl's O", "neighbours_(and_how_many_O_each_metal_has)": "Ga at 1.86 Å (4 O), In at 2.32 Å (4 O); H at 0.989 Å", "from_the_defect_Å": 0.99, "in_the_perfect_film": "Ga at 1.82 Å (4 O), Ga at 1.90 Å (4 O), In at 2.14 Å (5 O)", "moved_from_there_Å": 0.28, "in_the_perfect_film_in_r²SCAN": {"C_Q_MHz": 5.35, "η": 0.71}, "C_Q_MHz": {"r²SCAN": 6.17, "LAK": 6.11, "HSE06": 6.31}, "η": {"r²SCAN": 0.68, "LAK": 0.77, "HSE06": 0.67}}, {"nucleus": "¹¹⁵In of atom 2", "is": "a metal with a share of the trapped electrons", "neighbours": "O at 2.19, 2.22, 2.32 and 2.33 Å; nearest metal Ga at 2.78 Å", "from_the_defect_Å": 2.63, "in_the_perfect_film": "O at 2.07, 2.13, 2.14, 2.14 and 2.16 Å; nearest metal Ga at 2.93 Å", "moved_from_there_Å": 0.28, "s_electrons_gained_in_r²SCAN": 0.2, "in_the_perfect_film_in_r²SCAN": {"C_Q_MHz": 202, "η": 0.57}, "C_Q_MHz": {"r²SCAN": -343, "LAK": -359, "HSE06": -367}, "η": {"r²SCAN": 0.69, "LAK": 0.66, "HSE06": 0.67}}], "other_atoms_within_4_Å": {"columns": "the atom (and its neighbours), its distance from the defect in Å, C_Q in MHz in the perfect film in r²SCAN, the same here in r²SCAN, LAK and HSE06, and η here in r²SCAN", "rows": ["O 82 (InGa2) 1.79 5.00 -3.65 -3.47 -3.78 0.81", "Ga 47 (4 O) 2.37 12.4 14.2 14.1 14.4 0.61", "O 76 (In2Ga) 2.46 3.80 4.97 4.69 5.15 0.68", "Ga 32 (4 O) 2.74 19.3 -13.8 -13.8 -14.4 0.89", "Ga 51 (5 O) 2.87 18.2 13.5 13.6 13.9 0.34", "Ga 21 (4 O) 2.89 18.6 29.6 29.9 30.6 0.61", "O 169 (InGa2) 3.00 4.97 4.59 4.25 4.76 0.47", "In 0 (6 O) 3.01 174 157 155 164 0.94", "O 128 (InGa2) 3.12 -3.00 2.94 2.78 3.12 0.56", "O 136 (InGa2) 3.12 5.84 5.79 5.42 6.00 0.08", "O 107 (Ga3) 3.17 6.90 6.99 6.59 7.19 0.31", "O 93 (InGa2) 3.20 -5.11 4.98 4.61 5.22 0.80", "O 75 (InGa2) 3.26 6.38 6.31 5.97 6.49 0.69", "O 125 (In2Ga) 3.49 4.71 3.67 3.57 3.74 0.88", "O 114 (Ga3) 3.66 4.54 4.47 4.22 4.59 0.41", "In 1 (6 O) 3.66 236 230 -227 -240 0.99", "Ga 24 (4 O) 3.83 13.4 11.9 12.0 12.3 0.17", "O 143 (Ga3) 3.88 6.41 6.28 5.88 6.49 0.38", "O 85 (InGa2) 3.98 5.42 4.60 4.24 4.81 0.83"]}, "run_times": ["r²SCAN ground state, with core levels and field gradients, in VASP, 2 runs (180 to 181 atoms): 687 to 735 s each on 16 vCPUs (Intel Xeon).", "LAK ground state, with core levels and field gradients, in VASP (181 atoms): 936 s on 16 vCPUs (AMD EPYC).", "HSE06 ground state, with core levels and field gradients, in VASP (181 atoms): 2,828 s on 16 vCPUs (Intel Xeon)."]}